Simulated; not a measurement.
{"formula": "Y3Co4Ge4", "space_group": "I-43m", "property": "orbital make-up of the electronic states", "method": {"name": "r²SCAN, with Löwdin's projections of the states", "program": "our DFT code", "known_error": "In our tests on 61 crystals, our DFT code and VASP agreed within 0.05 eV on a centre and 1 point on a share nine times in ten, but another choice of orbitals often changes a share by 10 to 60% of itself, and typically moves a centre by 0.1 eV, or by 0.3 for an early metal's d and 0.7 for a metal's p."}, "notes": ["Our DFT code projects the states on free atoms' orbitals, made orthogonal by Löwdin's method, and our own script averages over energy, so counts and shares are approximate.", "A shell's centre is the mean energy of the middle 80% of its filled states, over all its element's atoms, and its marks are the means around their 10% and 90% points. Its count includes its share of the bonds, so a formally empty shell has one too.", "Energies are from the Fermi level, and states are counted down to −12 eV, or −17 for Y 4d, Ge 4s and Ge 4p. A shell may have gaps between its marks, so its centre is a mean and needn't be a level. Weight in a distant band can pull a mark far out, and the centre too.", "Densities of states are of both spins, and are converged to about 5%, except beside narrow peaks and in dips. Those at the Fermi level are averaged over about 0.1 eV, so beside a steep edge they take in its tail.", "The rest of the states lies in shells that aren't named, such as most elements' outer s, or in no orbital, as between the atoms. Most metals' empty p shells aren't projected on, so their neighbours' counts and shares take in part of that weight.", "The d shell of Y is wide enough to take in part of the neighbours' states, so its weight in the filled states and at the Fermi level can be too high.", "The remaining notes are on the crystal's structure and ground state.", "r²SCAN puts the magnetic metals Cr, Fe and Co too low in energy beside many of their compounds, so one that has been made can seem unstable, most of all where that element is among its competing phases.", "r²SCAN can give a metal moments that are too large, or that the real one lacks, and can choose the wrong order."], "values": {"filled_shells": {"Y 4d": {"electrons_per_atom": 2.1, "centre_eV": -2.79, "lower_mark_eV": -8.0, "upper_mark_eV": -0.5}, "Co 3d": {"electrons_per_atom": 7.9, "centre_eV": -2.12, "lower_mark_eV": -3.9, "upper_mark_eV": -0.8}, "Ge 4s": {"electrons_per_atom": 1.4, "centre_eV": -9.4, "lower_mark_eV": -10.5, "upper_mark_eV": -6.2}, "Ge 4p": {"electrons_per_atom": 3.1, "centre_eV": -3.45, "lower_mark_eV": -5.2, "upper_mark_eV": -1.3}}, "states_at_the_fermi_level_per_eV_per_atom": 0.38, "mean_states_per_eV_per_atom_in_ranges_from_the_fermi_level": {"−1.5 to 0 eV": 0.9, "−0.3 to 0 eV": 0.39, "0 to 0.3 eV": 0.45, "0 to 1.5 eV": 0.69}, "shares_at_the_fermi_level_percent": {"Co 3d": 45, "Y 4d": 30, "Ge 4p": 18, "Ge 4s": 1, "the rest": 5}, "states_at_the_fermi_level_per_eV_per_atom_of_its_element": {"Y 4d": 0.42, "Co 3d": 0.47, "Ge 4s": 0.015, "Ge 4p": 0.18}}, "structure": {"cell": {"a": 7.231}, "sites": [["Y", "6b", 0, 0.5, 0.5], ["Co", "8c", 0.1292, 0.1292, 0.1292], ["Ge", "8c", 0.3098, 0.3098, 0.3098]], "relaxed_in": "r²SCAN", "starting_structure": "a calculated one from the Alexandria database"}, "ground_state": {"method": "r²SCAN", "program": "our DFT code", "energy_above_hull_meV_per_atom": 52, "magnetic_order": "antiferromagnetic"}, "notes_on_the_results": {"notes": ["Within 1.5 eV of the Fermi level the density of states, per eV and atom and averaged over about 0.1 eV, is highest (1.68) at +1.05 eV. It stays above half of that from +0.83 to +1.23 eV. Within 1.5 eV of the Fermi level it is lowest (0.12) at +0.55 eV."]}, "run_times": {"this_property": ["Our DFT code, r²SCAN single point with density of states (22 atoms, 5×5×5 k-mesh, 9×9×9 k-mesh for the density of states, spin-polarised): 78 s on 16 vCPUs (Intel Xeon)."]}}